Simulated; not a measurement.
{"title": "FNO replacing OH on (*O)₃Si(OH), on amorphous SiO₂ with 4.1 OH per nm², at site 1", "sort": "exchange of an end group", "process": "chemical etching, by neutral molecules or atoms in a vacuum, with no ions, light or solvent", "equation": "(*O)₃Si(OH) + FNO(g) → (*O)₃SiF + OH(NO)(g)", "notation": "A star marks an atom that is bound to the rest of the solid, a dot a dangling bond, and (g) one molecule or atom in the gas.", "surface": "amorphous SiO₂ with 4.1 OH per nm². The values are those of this slab's site 1 alone, and a glass's other sites can differ widely, even with the same formula.", "molecules": ["FNO, nitrosyl fluoride"], "series": [{"series": "A molecule breaks one of a surface atom's bonds (the proton's relay: none; the surface: amorphous SiO₂ with 4.1 OH per nm²; the site: 1; the bond: to OH; the atom's end groups: (OH); the atom's bonds to the solid: 3)", "what_changes": "the etchant", "here": "FNO"}, {"series": "A molecule breaks one of a surface atom's bonds (the etchant: FNO; the proton's relay: none; the atom's end groups: (OH); the atom's bonds to the solid: 3; the kind of bond: an end group's)", "what_changes": "the surface and its site", "here": "amorphous SiO₂ with 4.1 OH per nm²; site 1; (*O)₃Si(OH); bond to OH"}], "method": {"slab": "The slab was cut from a glass that the learned potential PET-MAD-S 1.6 quenched from the melt, and that r²SCAN+rVV10 relaxed to zero stress. Its lower part is held, and the cut bonds there are capped with H or OH. That potential chose which silanols to condense, and annealed the top, and r²SCAN+rVV10 then chose among several forms. For this record DFT relaxed all but the 34 held atoms of the slab's 101 (Si₂₉H₁₂O₆₀), in a periodic cell of 12.05 by 12.04 Å at 91° (1.45 nm²) that is 27.5 Å high.", "dft": "Plane-wave PAW DFT, with a cutoff of 570 eV (around which the plane waves fade out), the Γ point alone, Gaussian smearing of 0.01 eV and a dipole correction. Each gas is one molecule in a box, at the same cutoff. Structures were converged on r²SCAN+rVV10's own forces, to 0.03 eV/Å unless a doubt says otherwise, by our optimiser, in which a learned potential only chooses the next point. Each energy is then a single point with a search for lower electronic states, magnetic ones included. The values in HSE06-D3(BJ), rev-vdW-DF2, RPBE and ωB97M-V are such single points on r²SCAN+rVV10's structures, and not those methods' own minima or saddles. RPBE has no dispersion term, so can put a state that dispersion binds, as it does a large adsorbed molecule, far too high.", "search": "Paths were searched with the potential PET-MAD (PET-MAD-S 1.6, learned from r²SCAN without spin), with D3(BJ) added. From 1 choice of reacting atoms it relaxed 179 poses with the bonds half made, tried to climb from 30 of them to saddles, and drove the bonds from 16 other starts, and found 3 paths, repeats included. 4 of the lowest paths were then tried in DFT. The record gives one that runs downhill from the gas if there is one, and otherwise the lowest, preferring those without side reactions. Each saddle has a negative curvature in DFT, and was followed down on both sides. A lower path, or another reaction altogether, may exist. Any barrier between the gas and the path's start wasn't searched for in DFT. Beside those counts, a second search from 40 new starts, with another learned potential, offered DFT two further paths. Paths that begin after some other reaction were refused. That was so for 14 of the first search's tries, so another reaction may come first. The lowest product was also sought by a second search, from new starts. DFT also relaxed an adsorbed form that an earlier search had met on this surface, for this step or another. That gave the adsorbed complex.", "clusters": "A value “on a cluster” is the slab's in ωB97M-V, plus the named method's less ωB97M-V's on H4FNO5Si, which is cut from each structure around the reacting atoms, with H on its 3 cut bonds. A gas is its own cluster. Those runs are the DFT code's, all-electron and scalar-relativistic, with the functionals in x2c-TZVPPall with added diffuse functions, and with no counterpoise correction. CCSD(T) is on restricted Hartree–Fock orbitals, with a frozen core and frozen natural orbitals, in x2c-TZVPPall, and MP2 adds the step to x2c-QZVPPall with diffuse functions, without extrapolating. Whatever the cluster leaves out, such as most of a molecule's binding by dispersion, stays the hybrid's. As a test of the cut, the change from r²SCAN+rVV10 to ωB97M-V in the barrier differs by 0.01 eV between cluster and slab, or 1% of that value.", "zero_point_terms": "They are harmonic, from the vibrations of 9 atoms at and around the reacting bonds, with all the others held.", "warnings": "The optimiser's points go through the program's interface for dynamics, which can warn of a trajectory's energy whenever the search jumps to an unrelated structure. A real change of electronic state at a given structure shows against its single point, and is then listed as a doubt."}, "known_errors": ["Where 17 saddles from the same search were set against experiments, mostly for small molecules on silicon and metals, r²SCAN+rVV10's energy from the gas was off by 0.38 eV on average (70% of their mean size), and too low in 16. Against seven measured activation energies of eliminations from silanes, halodisilanes and germanes in the gas, r²SCAN+rVV10 with zero-point terms was off by 0.18 eV on average (8%), and missed our mark on the changes between like reactions (0.28 eV off, or about 100% of their mean size). On those molecules ωB97M-V (7%) and CCSD(T) (5%) met our marks. The highest step of one atom's removal didn't predict the measured activation energies of eight whole etches of Si and SiO₂, and missed our mark. Three of those, all by halogens or their atoms, had a stage for which no path to a stable product was found, and the other five were off by 0.8 eV on average (about 80%).", "In a random 44 steps with a whole barrier, a harder search from another seed moved that by a mean 0.04 eV (3%), and lowered no highest saddle by over 0.05 eV, but in two it found only a barrier 0.3 or 0.5 eV (5 or 48%) higher. Of eight with a partial or stray path, it lowered one by 1.05 eV (75% of those barriers' mean). Of 11 with no barrier, it gave a saddle in one. ", "Energies are electronic ones, extrapolated to no smearing, with no zero-point, thermal or entropy terms and no spin–orbit coupling. They hold for this slab and coverage, and the slab's size wasn't varied for this case."], "doubts": ["In this step both of the molecule's halves form new bonds. A step in which one atom is taken and the rest escapes as a radical wasn't searched, and may be easier.", "This is one patch of 1.5 nm² of one glass, whose sites differ from each other and from other patches'. It has strained small rings, and hollows about 5 Å deep.", "Some of these results are doubtful; see the notes after them."], "reacting_bonds": {"mechanism_searched": "The reacting Si atom gains F, and the O atom from which it parts gains NO.", "site_and_mechanism": "directly", "bonds_to_form": ["Si74–F102", "O98–N103"], "bonds_to_break": ["F102–N103", "Si74–O98"]}, "outcome": "Three saddles were found on the path.", "values": [{"quantity": "barrier", "definition": "The energy of saddle 3 less that of the adsorbed complex. It's the path's largest rise from a minimum to a later saddle. The path itself starts 0.11 eV above the latter, and no barrier between those two was calculated. Each method takes its own largest such value, among the sound states that it calculated, so in CCSD(T) on a cluster, HSE06-D3(BJ), RPBE and ωB97M-V it's from the adsorbed complex to saddle 2.", "eV": {"r²SCAN+rVV10": 0.77, "CCSD(T) on a cluster": 0.99, "HSE06-D3(BJ)": 1.01, "rev-vdW-DF2": 0.86, "RPBE": 1.15, "ωB97M-V": 0.88}, "agreement": "The slab's 4 methods with dispersion span 0.24 eV, or 31% of r²SCAN+rVV10's value.", "zero_point_term_to_add_eV": {"r²SCAN+rVV10": 0.03}}, {"quantity": "saddle's energy from the gas", "definition": "The energy of saddle 3 less that of the reactants apart. It's negative where the saddle lies below the gas's level. Each method takes its own largest such value, among the sound states that it calculated, so in CCSD(T) on a cluster, HSE06-D3(BJ) and RPBE it's from the reactants apart to saddle 2.", "eV": {"r²SCAN+rVV10": 0.09, "CCSD(T) on a cluster": 0.32, "HSE06-D3(BJ)": 0.43, "rev-vdW-DF2": 0.23, "RPBE": 0.91, "ωB97M-V": 0.24}, "agreement": "The slab's 4 methods with dispersion agree on the sign, and span 0.34 eV. RPBE, without dispersion, has the same sign as r²SCAN+rVV10.", "zero_point_term_to_add_eV": {"r²SCAN+rVV10": 0.06}}, {"quantity": "reverse barrier", "definition": "The energy of saddle 3 less that of the path's end. It's the largest such rise on the way back from the path's end. Each method takes its own largest such value, among the sound states that it calculated, so in CCSD(T) on a cluster, HSE06-D3(BJ), RPBE and ωB97M-V it's from the path's end to saddle 2.", "eV": {"r²SCAN+rVV10": 0.79, "CCSD(T) on a cluster": 1.1, "HSE06-D3(BJ)": 1.18, "rev-vdW-DF2": 0.81, "RPBE": 1.24, "ωB97M-V": 1.0}, "agreement": "The slab's 4 methods with dispersion span 0.39 eV, or 49% of r²SCAN+rVV10's value.", "zero_point_term_to_add_eV": {"r²SCAN+rVV10": 0.01}}, {"quantity": "largest rise", "definition": "Each method's own largest rise from one state to a later one, between the reactants and the products, among the states that it calculated. In r²SCAN+rVV10 it's from the adsorbed complex to saddle 3.", "eV": {"r²SCAN+rVV10": 0.77, "CCSD(T) on a cluster": 0.99, "HSE06-D3(BJ)": 1.01, "rev-vdW-DF2": 0.86, "RPBE": 1.15, "ωB97M-V": 0.88}, "agreement": "The slab's 4 methods with dispersion span 0.24 eV, or 31% of r²SCAN+rVV10's value.", "zero_point_term_to_add_eV": {"r²SCAN+rVV10": 0.03}}, {"quantity": "adsorption energy", "definition": "The energy of the adsorbed complex less that of the reactants apart. It's negative where the gas binds, before it reacts. Only places near the reacting sites were searched.", "eV": {"r²SCAN+rVV10": -0.68, "CCSD(T) on a cluster": -0.67, "HSE06-D3(BJ)": -0.59, "rev-vdW-DF2": -0.63, "RPBE": -0.25, "ωB97M-V": -0.63}, "agreement": "The slab's 4 methods with dispersion agree on the sign, and span 0.09 eV, or 13% of r²SCAN+rVV10's value. RPBE, without dispersion, has the same sign as r²SCAN+rVV10.", "zero_point_term_to_add_eV": {"r²SCAN+rVV10": 0.03}}, {"quantity": "reaction energy", "definition": "The energy of the products apart less that of the reactants apart. It's negative where the step releases energy. The surface after was relaxed from this path's end, and may not be in its lowest form.", "eV": {"r²SCAN+rVV10": -0.52, "CCSD(T) on a cluster": -0.61, "HSE06-D3(BJ)": -0.57, "rev-vdW-DF2": -0.47, "RPBE": -0.51, "ωB97M-V": -0.56}, "agreement": "The slab's 4 methods with dispersion agree on the sign, and span 0.10 eV, or 19% of r²SCAN+rVV10's value. RPBE, without dispersion, has the same sign as r²SCAN+rVV10.", "zero_point_term_to_add_eV": {"r²SCAN+rVV10": 0.02}}, {"quantity": "reaction energy before anything leaves", "definition": "The energy of the path's end less that of the reactants apart.", "eV": {"r²SCAN+rVV10": -0.7, "CCSD(T) on a cluster": -0.78, "HSE06-D3(BJ)": -0.75, "rev-vdW-DF2": -0.58, "RPBE": -0.33, "ωB97M-V": -0.75}, "agreement": "The slab's 4 methods with dispersion agree on the sign, and span 0.17 eV, or 24% of r²SCAN+rVV10's value. RPBE, without dispersion, has the same sign as r²SCAN+rVV10.", "zero_point_term_to_add_eV": {"r²SCAN+rVV10": 0.05}}, {"quantity": "desorption energy of what leaves", "definition": "The energy of the products apart less that of the path's end. It includes the surface's relaxation afterwards, and no barrier to it was searched for.", "eV": {"r²SCAN+rVV10": 0.18, "CCSD(T) on a cluster": 0.17, "HSE06-D3(BJ)": 0.18, "rev-vdW-DF2": 0.11, "RPBE": -0.18, "ωB97M-V": 0.19}, "agreement": "The slab's 4 methods with dispersion agree on the sign, and span 0.08 eV, or 44% of r²SCAN+rVV10's value. RPBE, without dispersion, has the opposite sign to r²SCAN+rVV10.", "zero_point_term_to_add_eV": {"r²SCAN+rVV10": -0.03}}], "rate_constants": {"about": "log₁₀ of rates in s⁻¹ over one saddle at one site, by harmonic transition-state theory. Each takes its method's energies, and r²SCAN+rVV10's quantum vibrations of the atoms that the zero-point terms cover, with those under 50 cm⁻¹ raised to that. The spread is that of the methods with dispersion. It isn't the whole error, since tunnelling, other paths, anharmonic motion and the other atoms' entropy are left out. None is given where a barrier is too low for the theory, or from a molecule that the method binds by under 3kT. They haven't been checked against measurements, and aren't rates of growth or etching.", "tables": [{"of": "From the gas over saddle 3. It's for a free site and an ideal gas at 1 Torr, and holds while adsorbed molecules mostly desorb again. None is given where they would mostly fill the site. In CCSD(T) on a cluster, HSE06-D3(BJ) and RPBE another of the path's rises is larger, so there the step can be slower than this.", "rates": [{"celsius": 25, "log10_per_second": {"r²SCAN+rVV10": -2.3, "CCSD(T) on a cluster": -4.5, "HSE06-D3(BJ)": -7.1, "rev-vdW-DF2": -4.6, "RPBE": -14.8, "ωB97M-V": -4.8}, "spread_in_decades": 4.8}, {"celsius": 250, "log10_per_second": {"r²SCAN+rVV10": -1.1, "CCSD(T) on a cluster": -2.4, "HSE06-D3(BJ)": -3.9, "rev-vdW-DF2": -2.5, "RPBE": -8.3, "ωB97M-V": -2.6}, "spread_in_decades": 2.8}, {"celsius": 600, "log10_per_second": {"r²SCAN+rVV10": -0.4, "CCSD(T) on a cluster": -1.1, "HSE06-D3(BJ)": -2.0, "rev-vdW-DF2": -1.1, "RPBE": -4.6, "ωB97M-V": -1.2}, "spread_in_decades": 1.6}]}, {"of": "From the adsorbed complex over saddle 3. The molecule can desorb instead, so this doesn't rank gases by how readily they react. In CCSD(T) on a cluster, HSE06-D3(BJ) and RPBE another of the path's rises is larger, so there the step can be slower than this.", "rates": [{"celsius": 25, "log10_per_second": {"r²SCAN+rVV10": -2.1, "CCSD(T) on a cluster": -4.1, "HSE06-D3(BJ)": -5.3, "rev-vdW-DF2": -3.7, "RPBE": -7.3, "ωB97M-V": -3.9}, "spread_in_decades": 3.2}, {"celsius": 250, "log10_per_second": {"r²SCAN+rVV10": 3.5, "CCSD(T) on a cluster": 2.3, "HSE06-D3(BJ)": 1.6, "rev-vdW-DF2": 2.6, "RPBE": 0.5, "ωB97M-V": 2.4}, "spread_in_decades": 1.9}, {"celsius": 600, "log10_per_second": {"r²SCAN+rVV10": 6.4, "CCSD(T) on a cluster": 5.7, "HSE06-D3(BJ)": 5.3, "rev-vdW-DF2": 5.9, "RPBE": null, "ωB97M-V": 5.8}, "spread_in_decades": 1.1}]}, {"of": "Backwards from the path's end over saddle 3. The molecule can desorb instead, so this doesn't rank gases by how readily they react. In CCSD(T) on a cluster and HSE06-D3(BJ) another of the path's rises is larger, so there the step can be slower than this.", "rates": [{"celsius": 25, "log10_per_second": {"r²SCAN+rVV10": -2.4, "CCSD(T) on a cluster": -5.9, "HSE06-D3(BJ)": -8.0, "rev-vdW-DF2": -2.7, "RPBE": null, "ωB97M-V": -5.8}, "spread_in_decades": 5.6}, {"celsius": 250, "log10_per_second": {"r²SCAN+rVV10": 3.2, "CCSD(T) on a cluster": 1.2, "HSE06-D3(BJ)": 0.0, "rev-vdW-DF2": null, "RPBE": null, "ωB97M-V": 1.3}}]}]}, "notes": ["Where two minima follow each other on the path, the saddle between them wasn't located. They can differ in conformation or in bonding.", "A separate search over sites and conformers found no product of this equation alone that lies more than 0.05 eV below this path's.", "The first search's path had its top at +0.09 eV from the reactants apart in r²SCAN+rVV10, and a saddle at which none of the step's bonds was clearly changing. So the search was repeated from another seed. That gave a path whose saddles and end reach +0.09 eV, and whose reaction energy, with any further reactions, is -0.28 eV. It was less sound or not clearly better, so this record gives the first. The first's reaction energy is -0.53 eV."], "states": {"about": "All of these are r²SCAN+rVV10's, unless a key names another method. An atom's number is its place in the cell, and a bonded neighbour is any atom within about 1.3 times the sum of the covalent radii, which at a saddle can be a mere contact. Energies count from the surface before the step, with any arriving gas far away. An imaginary wavenumber is from DFT's curvature along a direction that the optimiser's model gave, so its size is a lower limit. Stiff vibrations are the harmonic ones above 1300 cm⁻¹, of the atoms around the reacting bonds alone. A slab's gap and edges are those of the whole thin slab at its k-points, surface states and underside included, so they aren't the material's own. Where a molecule has no bound empty level, its LUMO is a state of its box. The dipole is the whole cell's, and is positive where its positive end is on top.", "in_order": [{"state": "the surface before the step", "is": "a minimum", "lengths_Å": {"Si74–O98": 1.59}, "stiff_vibrations_per_cm": [3479], "bonded_neighbours_Å": {"Si74": "O98 1.59, O77 1.61, O78 1.64, O63 1.65", "O98": "H99 0.98, Si74 1.59"}, "bader_charges_e": {"Si74": 3.35, "O98": -1.49}, "gap_eV": {"r²SCAN+rVV10": 6.22, "HSE06-D3(BJ)": 7.34}, "band_edges_from_the_vacuum_eV": {"r²SCAN+rVV10": {"highest_filled": -8.15, "lowest_empty": -1.93}, "HSE06-D3(BJ)": {"highest_filled": -9.09, "lowest_empty": -1.75}}, "dipole_e_Å": -0.49}, {"state": "the arriving gas", "is": "a molecule of NOF", "lengths_Å": {"F102–N103": 1.54}, "stiff_vibrations_per_cm": [1940], "bonded_neighbours_Å": {"F102": "N103 1.54", "N103": "O104 1.13, F102 1.54"}, "bader_charges_e": {"F102": -0.39, "N103": 0.81}, "homo_lumo_gap_eV": {"r²SCAN+rVV10": 4.05, "HSE06-D3(BJ)": 5.61}}, {"state": "the adsorbed complex", "is": "a minimum off the path, the lowest that was found with the gas whole, which may lie at another site", "energy_eV": -0.68, "lengths_Å": {"F102–N103": 1.71, "F102–H101": 1.72, "F102–H93": 1.89}, "stiff_vibrations_per_cm": [2098, 3452], "bonded_neighbours_Å": {"H93": "O92 0.97", "H101": "O100 0.98", "F102": "N103 1.71", "N103": "O104 1.10, F102 1.71"}, "bader_charges_e": {"H93": 0.64, "H101": 0.66, "F102": -0.53, "N103": 0.94, "sum over the atoms from the gas": 0.02}, "gap_eV": {"r²SCAN+rVV10": 2.22, "HSE06-D3(BJ)": 3.81}, "dipole_e_Å": -0.73}, {"state": "the path's start", "is": "a minimum", "energy_eV": -0.57, "lengths_Å": {"Si74–F102": 3.79, "O98–N103": 2.48, "F102–N103": 1.7, "Si74–O98": 1.61}}, {"state": "saddle 1", "is": "a saddle", "energy_eV": -0.51, "lengths_Å": {"Si74–F102": 3.57, "O98–N103": 2.32, "F102–N103": 1.79, "Si74–O98": 1.62}, "angles_deg": {"N103–F102–Si74": 66, "O98–Si74–F102": 55, "F102–N103–O98": 91, "Si74–O98–N103": 111}, "imaginary_wavenumber_per_cm": 65, "stiff_vibrations_per_cm": [2085, 3199], "bonded_neighbours_Å": {"Si74": "O77 1.61, O98 1.62, O78 1.63, O63 1.64", "O98": "H99 0.99, Si74 1.62", "F102": "none", "N103": "O104 1.10"}, "bader_charges_e": {"Si74": 3.35, "O98": -1.42, "F102": -0.59, "N103": 0.93}, "gap_eV": {"r²SCAN+rVV10": 2.78, "HSE06-D3(BJ)": 4.22}, "dipole_e_Å": -0.16}, {"state": "intermediate 1", "is": "a minimum", "energy_eV": -0.54, "lengths_Å": {"Si74–F102": 3.44, "O98–N103": 2.23, "F102–N103": 1.86, "Si74–O98": 1.63}}, {"state": "intermediate 2", "is": "a minimum", "energy_eV": -0.44, "lengths_Å": {"Si74–F102": 3.18, "O98–N103": 2.38, "F102–N103": 1.8, "Si74–O98": 1.62}}, {"state": "saddle 2", "is": "a saddle", "energy_eV": 0.06, "lengths_Å": {"Si74–F102": 1.95, "O98–N103": 2.09, "F102–N103": 2.13, "Si74–O98": 1.71}, "angles_deg": {"N103–F102–Si74": 89, "O98–Si74–F102": 82, "F102–N103–O98": 69, "Si74–O98–N103": 97}, "imaginary_wavenumber_per_cm": 69, "stiff_vibrations_per_cm": [2137, 3486], "bonded_neighbours_Å": {"Si74": "O77 1.66, O63 1.66, O78 1.67, O98 1.71, F102 1.95", "O98": "H99 0.98, Si74 1.71", "F102": "Si74 1.95", "N103": "O104 1.09"}, "bader_charges_e": {"Si74": 3.35, "O98": -1.26, "F102": -0.76, "N103": 0.95}, "gap_eV": {"r²SCAN+rVV10": 2.09, "HSE06-D3(BJ)": 3.4}, "dipole_e_Å": 0.02}, {"state": "intermediate 3", "is": "a minimum", "energy_eV": 0.06, "lengths_Å": {"Si74–F102": 1.85, "O98–N103": 2.06, "F102–N103": 2.18, "Si74–O98": 1.72}}, {"state": "saddle 3", "is": "a saddle", "energy_eV": 0.09, "lengths_Å": {"Si74–F102": 1.75, "O98–N103": 1.85, "F102–N103": 2.48, "Si74–O98": 1.8}, "angles_deg": {"N103–F102–Si74": 83, "O98–Si74–F102": 83, "F102–N103–O98": 64, "Si74–O98–N103": 103}, "imaginary_wavenumber_per_cm": 31, "stiff_vibrations_per_cm": [2078, 3257], "bonded_neighbours_Å": {"Si74": "O63 1.66, O77 1.67, O78 1.69, O98 1.80, F102 1.75", "O98": "H99 0.99, Si74 1.80", "F102": "Si74 1.75", "N103": "O104 1.10"}, "bader_charges_e": {"Si74": 3.35, "O98": -1.11, "F102": -0.85, "N103": 0.87}, "gap_eV": {"r²SCAN+rVV10": 1.7, "HSE06-D3(BJ)": 3.19}, "dipole_e_Å": 0.2}, {"state": "intermediate 4", "is": "a minimum", "energy_eV": -0.65, "lengths_Å": {"Si74–F102": 1.57, "O98–N103": 1.39, "F102–N103": 3.93, "Si74–O98": 3.56}}, {"state": "the path's end", "is": "a minimum", "energy_eV": -0.7, "lengths_Å": {"Si74–F102": 1.57, "O98–N103": 1.38, "F102–N103": 3.89, "Si74–O98": 3.75}, "stiff_vibrations_per_cm": [1370, 1677, 3368], "bonded_neighbours_Å": {"Si74": "F102 1.57, O77 1.60, O78 1.62, O63 1.63", "O98": "H99 0.99, N103 1.38", "F102": "Si74 1.57", "N103": "O104 1.18, O98 1.38"}, "bader_charges_e": {"Si74": 3.37, "O98": -0.71, "F102": -0.86, "N103": 0.58}, "gap_eV": {"r²SCAN+rVV10": 3.62, "HSE06-D3(BJ)": 5.24}, "dipole_e_Å": -0.46}, {"state": "the surface after the step", "is": "a minimum", "lengths_Å": {"Si74–F102": 1.58}, "bonded_neighbours_Å": {"Si74": "F102 1.58, O77 1.60, O78 1.61, O63 1.63", "F102": "Si74 1.58"}, "bader_charges_e": {"Si74": 3.36, "F102": -0.86}, "gap_eV": {"r²SCAN+rVV10": 6.24, "HSE06-D3(BJ)": 7.38}, "band_edges_from_the_vacuum_eV": {"r²SCAN+rVV10": {"highest_filled": -8.31, "lowest_empty": -2.07}, "HSE06-D3(BJ)": {"highest_filled": -9.25, "lowest_empty": -1.87}}, "dipole_e_Å": -0.63}, {"state": "the leaving gas", "is": "a molecule of NHO₂", "lengths_Å": {"O98–N103": 1.45}, "stiff_vibrations_per_cm": [1775, 3749], "bonded_neighbours_Å": {"O98": "H99 0.97, N103 1.45", "N103": "O104 1.16, O98 1.45"}, "bader_charges_e": {"O98": -0.73, "N103": 0.59}, "homo_lumo_gap_eV": {"r²SCAN+rVV10": 3.55, "HSE06-D3(BJ)": 5.13}}]}, "structures": {"about": "Positions in Å of the reacting groups and the atoms that hold them, with the vacuum along +z. The minima and saddles are r²SCAN+rVV10's. The slab is periodic in its plane, so two bonded atoms may be printed a cell apart.", "the path's start": "O63 7.12 2.77 13.51; Si74 7.38 1.85 14.85; O77 6.23 0.73 14.95; O78 8.75 0.95 14.81; O98 7.30 2.79 16.15; H99 7.58 3.73 15.99; F102 10.21 2.94 17.11; N103 8.92 2.23 17.94; O104 8.59 2.91 18.75", "saddle 1": "O63 7.14 2.77 13.51; Si74 7.39 1.83 14.83; O77 6.23 0.73 14.94; O78 8.75 0.94 14.82; O98 7.30 2.78 16.14; H99 7.53 3.73 15.95; F102 10.18 3.15 16.63; N103 8.99 2.30 17.65; O104 8.77 2.93 18.53", "saddle 2": "O63 7.14 2.77 13.53; Si74 7.59 1.88 14.86; O77 6.33 0.81 14.90; O78 8.77 0.70 14.86; O98 7.19 2.64 16.33; H99 7.09 3.61 16.22; F102 9.14 3.05 14.99; N103 9.14 2.74 17.10; O104 9.33 3.70 17.59", "saddle 3": "O63 7.12 2.74 13.51; Si74 7.61 1.89 14.85; O77 6.34 0.81 14.97; O78 8.72 0.62 14.78; O98 6.92 2.79 16.24; H99 7.00 3.76 16.04; F102 9.00 2.90 15.15; N103 8.27 2.67 17.51; O104 8.39 3.63 18.04", "the path's end": "O63 7.17 2.78 13.56; Si74 7.40 1.80 14.85; O77 6.23 0.70 14.88; O78 8.79 0.98 14.89; O98 5.05 4.69 14.49; H99 5.99 4.65 14.80; F102 7.26 2.61 16.18; N103 4.27 5.02 15.58; O104 4.88 5.15 16.59"}, "notes_on_the_results": {"doubts": ["At saddle 3 none of the step's own bonds is clearly forming or breaking: each is either well beyond a bond's length or little changed by the unstable mode, in which O104 moves most. So it's either a very loose saddle or that of another motion on the way, such as a group's turning. Values that rest on it are this path's, and a better path may lie lower."]}, "run_times": ["search for the step's paths with the learned potential PET-MAD and D3(BJ), 2 runs (104 atoms): 5,412 to 6,030 s each on 16 vCPUs (AMD EPYC).", "starts for a second search with the learned potential PET-MAD and D3(BJ), 2 runs (104 atoms): 255 to 642 s each on 8 vCPUs (AMD EPYC, Intel Xeon).", "searches for saddles and their ends with a learned potential, and not DFT, 2 runs (104 atoms): 152 to 246 s each on one shared H100.", "single points on a second search's paths with the learned potential PET-MAD and D3(BJ), 2 runs (104 atoms): 219 to 484 s each on 4 vCPUs (AMD EPYC, Intel Xeon).", "r²SCAN+rVV10 relaxation, with the learned potential PET-MAD choosing the steps, 16 runs (100 to 104 atoms): 38 to 160 s each on 16 vCPUs (AMD EPYC, AMD EPYC 9755, Intel Xeon).", "r²SCAN+rVV10 single point, with a search for lower electronic states, 33 runs (100 to 104 atoms): 41 to 144 s each on 16 vCPUs (AMD EPYC, AMD EPYC 9755, Intel Xeon).", "r²SCAN+rVV10 relaxation of a molecule in the DFT code, with the learned potential PET-MAD choosing the steps, 3 runs (3 to 4 atoms): 13 to 39 s each on 8 vCPUs (AMD EPYC).", "r²SCAN+rVV10 single point of a molecule in the DFT code, with a search for lower electronic states, 3 runs (3 to 4 atoms): 14 to 23 s each on 8 vCPUs (AMD EPYC, Intel Xeon).", "r²SCAN+rVV10 search for saddles and their ends in the DFT code, with the learned potential PET-MAD choosing the steps, 2 runs (104 atoms): 2,054 to 4,839 s each on 16 vCPUs (AMD EPYC).", "search for the lowest product with the learned potential PET-MAD and D3(BJ) (104 atoms): 562 s on 16 vCPUs (AMD EPYC).", "first guesses at the step's saddles with the learned potential PET-MAD and D3(BJ) (104 atoms): 431 s on 16 vCPUs (AMD EPYC).", "relaxations with a learned potential, and not DFT (100 atoms): 21 s on one shared H100.", "checks of the proposed structures with the learned potential PET-MAD and D3(BJ) (104 atoms): 72 s on 8 vCPUs (AMD EPYC).", "rev-vdW-DF2 single point of a molecule in the DFT code, with a search for lower electronic states, 3 runs (3 to 4 atoms): 10 to 22 s each on 8 vCPUs (AMD EPYC).", "RPBE single point of a molecule in the DFT code, with a search for lower electronic states, 3 runs (3 to 4 atoms): 6 to 7 s each on 8 vCPUs (AMD EPYC).", "HSE06-D3(BJ) single point of a molecule in the DFT code, with a search for lower electronic states, 3 runs (3 to 4 atoms): 12 to 33 s each on 8 vCPUs (AMD EPYC).", "ωB97M-V single point of a molecule in the DFT code, with a search for lower electronic states, 3 runs (3 to 4 atoms): 33 to 43 s each on 8 vCPUs (AMD EPYC).", "rev-vdW-DF2 single point, with a search for lower electronic states, 2 runs (100 to 101 atoms): 47 to 48 s each on 16 vCPUs (AMD EPYC).", "RPBE single point, with a search for lower electronic states, 2 runs (100 to 101 atoms): 29 to 36 s each on 16 vCPUs (Intel Xeon, Intel Xeon 6975P-C).", "HSE06-D3(BJ) single point, with a search for lower electronic states (101 atoms): 22 s on one H100.", "ωB97M-V single point, with a search for lower electronic states (101 atoms): 24 s on one H200.", "rev-vdW-DF2 single points on 6 structures in the DFT code, with a search for lower electronic states, 2 runs (104 atoms): 282 to 394 s each on 16 vCPUs (AMD EPYC 9755, Intel Xeon 6975P-C).", "RPBE single points on 6 structures in the DFT code, with a search for lower electronic states, 2 runs (104 atoms): 219 to 275 s each on 16 vCPUs (AMD EPYC 9755).", "HSE06-D3(BJ) single points on 6 structures in the DFT code, with a search for lower electronic states, 2 runs (104 atoms): 80 to 104 s each on one H100.", "ωB97M-V single points on 6 structures in the DFT code, with a search for lower electronic states, 2 runs (104 atoms): 147 to 174 s each on one H100.", "r²SCAN+rVV10 force constants by finite differences in the DFT code, 12 runs (100 to 104 atoms): 320 to 912 s each on 16 vCPUs (AMD EPYC, Intel Xeon, Intel Xeon Platinum 8488C).", "r²SCAN+rVV10 force constants by finite differences in the DFT code, 3 runs (3 to 4 atoms): 52 to 124 s each on 8 vCPUs (AMD EPYC, Intel Xeon).", "HSE06-D3(BJ) single point, with a search for lower electronic states (100 atoms): 356 s on 16 vCPUs (Intel Xeon).", "ωB97M-V single point, with a search for lower electronic states (100 atoms): 621 s on 16 vCPUs (Intel Xeon 6975P-C).", "single points of a molecule or a capped cluster in HSE06-D3(BJ), ωB97M-V, r²SCAN+rVV10, in a triple-zeta basis, in the DFT code, 9 runs (3 to 12 atoms): 3 to 55 s each on 8 vCPUs (AMD EPYC, AMD EPYC 9755, Intel Xeon).", "CCSD(T) of a molecule or a capped cluster in a triple-zeta basis, with MP2 in a quadruple-zeta one, in the DFT code, 4 runs (3 to 9 atoms): 5 to 65 s each on 8 vCPUs (AMD EPYC, Intel Xeon).", "CCSD(T) of a molecule or a capped cluster in a triple-zeta basis, with MP2 in a quadruple-zeta one, in the DFT code, 5 runs (12 atoms): 25 to 152 s each on 16 vCPUs (AMD EPYC, AMD EPYC 9755, Intel Xeon)."]}